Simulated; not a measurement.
{"formula": "Pb4Ga4GeS12", "space_group": "P-42_1c", "property": "relaxed structure and ground state", "method": {"name": "r²SCAN", "program": "dft", "spin_orbit_shift_from": {"band gap": "r²SCAN+SOC", "formation energy": "r²SCAN+SOC"}, "in_general": "The crystal is relaxed with density functional theory in a plane-wave PAW code, using r²SCAN, a meta-GGA functional, with spin. DFT starts from a learned potential's guess (PET-MAD or PET-OMat) where that lies near the starting structure, and from the starting structure too where the guess goes far. A few collinear magnetic orders are tried wherever a moment survives, and the relaxation keeps the starting symmetry unless such an order lowers it. All this is at 0 K, for perfectly ordered crystals, without zero-point energy, spin–orbit coupling, a Hubbard U or long-range dispersion forces.", "caveats": ["The edges weren't searched for, so the gap with spin–orbit coupling may be narrower."]}, "values": {"volume_Å3_per_atom": 24.15, "density_g_per_cm3": 5.12, "formation_energy_eV_per_atom": -0.734, "cohesive_energy_eV_per_atom": 3.68, "band_gap_eV": 2.68, "least_direct_gap_eV": 2.8, "formation_energy_with_spin_orbit_eV_per_atom": -0.687, "band_gap_with_spin_orbit_eV": 2.4, "magnetic_order": "none"}, "structure": {"cell": {"a": 12.782, "c": 6.21}, "sites": [["Pb", "8e", 0.0079, 0.3166, 0.4057], ["Ga", "8e", 0.148, 0.764, 0.957], ["Ge", "2a", 0, 0, 0], ["S", "8e", 0.019, 0.6406, 0.9652], ["S", "8e", 0.0923, 0.0966, 0.2294], ["S", "8e", 0.1898, 0.7943, 0.3092]], "relaxed_in": "r²SCAN", "starting_structure": "a measured one from the Crystallography Open Database", "before_relaxation": {"space_group": "P-42_1c", "cell": {"a": 12.673, "c": 6.128}, "sites": [["Pb", "8e", 0.0106, 0.3139, 0.4118], ["Ga", "8e", 0.1482, 0.7645, 0.9509], ["Ge", "2a", 0, 0, 0], ["S", "8e", 0.0176, 0.6401, 0.9641], ["S", "8e", 0.0933, 0.0957, 0.2388], ["S", "8e", 0.1912, 0.797, 0.3044]]}}, "measured": ["Measured at an unlisted temperature: a = 12.673 Å and c = 6.128 Å (Chen et al., Inorganic Chemistry, 2013; COD 4335589). The relaxed volume is 3.1% larger. In the measured cell, the relaxed fractional coordinates put every atom within 0.07 Å of its measured place."], "notes_on_the_results": {"notes": ["Relaxed Pb₄Ga₄GeS₁₂: space group P-42_1c, 42 atoms in the primitive cell, 24.15 Å³ per atom, 5.12 g/cm³", "Neighbours: Pb has 5 S at 2.81 to 3.20 Å [2 more S at 3.49 to 3.53 Å]. Ga has 4 S (1 at 2.27, 2 at 2.28 and 1 at 2.29 Å) [GaS₄ tetrahedron, angles 105 to 115°]. Ge has 4 S at 2.22 Å [GeS₄ tetrahedron, angles 100 to 114°]. S1 has 1 Ga at 2.28 Å and 3 Pb (1 at 2.81, 1 at 2.86 and 1 at 3.11 Å). S2 has 1 Ge at 2.22 Å, 1 Ga at 2.27 Å (Ge–S–Ga 105°) and 1 Pb at 3.20 Å. S3 has 2 Ga at 2.28 and 2.29 Å (110° apart) and 1 Pb at 2.96 Å. The shortest Pb–Ga distance is 3.52 Å, Ga–Ge 3.57 Å and Ga–Ga 3.75 Å.", "Formation energy: −0.734 eV per atom, from fcc Pb (space group Fm-3m), α-Ga (space group Cmce), Ge (space group Fd-3m) and orthorhombic S₈ (space group Fddd).", "Magnetism: no moments survive from a start with parallel spins.", "Band gap (r²SCAN): 2.68 eV, indirect, from M to A. The least direct gap is 2.80 eV, at A.", "Band gap in r²SCAN, with spin–orbit coupling: 2.40 eV, against 2.68 eV without it. The edges weren't searched for, so the gap with it may be narrower. With it the least direct gap is 2.52 eV.", "In r²SCAN the coupling raises the formation energy by 0.047 eV per atom, to −0.687."]}, "run_times": {"this_calculation": ["The learned potential PET-MAD, first guess at the structure, which DFT may not use (42 atoms): 26 s on 4 vCPUs (AMD EPYC).", "r²SCAN single point, 2 runs (42 atoms): 18 s (12 k-points, spin-polarised) and 20 s (54 k-points) on 16 vCPUs (AMD EPYC).", "r²SCAN single point (42 atoms, 8 k-points): 27 s on 4 vCPUs (AMD EPYC).", "r²SCAN relaxation (42 atoms, 12 k-points, 5 steps): 40 s on 16 vCPUs (AMD EPYC).", "r²SCAN single point with band energies, 3 runs (42 atoms, 12 k-points): from 17 s (bands at 9 k-points) to 57 s (bands at 35 k-points) on 16 vCPUs (AMD EPYC), summing to 2.0 min.", "r²SCAN+SOC single point with band energies (42 atoms, 8 k-points, bands at 11 k-points): 3.6 min on 16 vCPUs (AMD EPYC).", "Together these used 1.9 vCPU-hours."]}}